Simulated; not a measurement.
{"formula": "CaScPt2", "space_group": "P4/mmm", "property": "plasma frequency and Fermi velocity", "method": {"name": "r²SCAN", "program": "The DFT code and BoltzTraP2 26.3.1", "known_error": "In our tests on 28 metals, its plasma frequencies missed the measured ones by 13% in the median and were mostly too high, most of all in the magnets Fe and FeSn, at 1.7 and 2.6 times the measured."}, "notes": ["BoltzTraP2 interpolated the bands from 252 irreducible k-points. The sums over the Fermi surface are at 300 K, without spin–orbit coupling. The plasma frequency is Drude's, unscreened. All electrons are taken to have one mean free path λ, which isn't calculated. Correlations that make electrons heavier are left out."], "structure": {"cell": {"a": 3.325, "c": 6.985}, "sites": [["Ca", "1a", 0, 0, 0], ["Sc", "1b", 0, 0, 0.5], ["Pt", "2h", 0.5, 0.5, 0.284]], "relaxed_in": "r²SCAN", "starting_structure": "a calculated one from the Alexandria database"}, "values": {"plasma_frequency_eV": 6.33, "rms_fermi_velocity_1e5_m_per_s": 8.31, "resistivity_times_mean_free_path_1e-16_ohm_m2": 10.6, "lowest_plasma_frequency_eV": 6.28, "highest_plasma_frequency_eV": 6.36, "resistivity_times_mean_free_path_along_best_axis_1e-16_ohm_m2": 9.96, "resistivity_times_mean_free_path_along_worst_axis_1e-16_ohm_m2": 11.0}, "ground_state": {"method": "r²SCAN", "program": "dft", "energy_above_hull_meV_per_atom": 0, "magnetic_order": "none"}, "notes_on_the_results": {"notes": ["The plasma frequency is 6.36 eV in the ab plane and 6.28 along c, with a root mean square of 6.33. On their own k-mesh, these sums have 0.43 states per eV and atom at the Fermi level.", "The resistivity times λ is 11.0 × 10⁻¹⁶ Ω m² in the ab plane and 9.96 along c, with a harmonic mean of 10.6."]}, "run_times": {"this_property": ["r²SCAN single point with band energies, 3 runs (4 atoms, 576 k-points): from 11 s (bands at 105 k-points) to 14 s (bands at 320 k-points) on 4 vCPUs (AMD EPYC), summing to 39 s.", "BoltzTraP2, band interpolation and Boltzmann transport, 2 runs (4 atoms, 5 bands): 9 s (252 irreducible k-points) and 10 s (105 irreducible k-points) on 4 vCPUs (AMD EPYC).", "Together these used 3.9 vCPU-minutes."]}}